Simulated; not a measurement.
{"formula": "Ta2RuPtSn2", "space_group": "I-42d", "property": "point defect", "of": {"defect": "Sn vacancy"}, "method": {"name": "DD-RSH-CAM supercell at one k-point, with the atoms held where r²SCAN left them after a search in PBEsol, and corrected for its size", "program": "VASP 6.6.1, with our DFT code for the band gap and the permittivities, and pydefect 0.10.1 for the correction"}, "notes": ["Charges from +2 to −4 were calculated, in a supercell of 60 atoms whose images lie 11.6 Å apart. There, at one mean-value k-point, away from Γ, VASP relaxed 17 defect structures with PBEsol, and then, with r²SCAN, the best at each charge that the defect held. A relaxation stops, often at its first step in the second functional, once it is predicted to gain under 4 meV more in the first or 8 meV in the second, and that gain is counted. One that runs out of steps may have up to 50 meV left. The size correction (after Kumagai and Oba) uses a static permittivity of 27 to 28 by axis.", "Each charge's spin was chosen at a k-point that splits degenerate levels, and in PBEsol unless another came close there, so a higher one may be the true one.", "The remaining notes are on the crystal's structure and ground state.", "In an intermetallic compound, boride, carbide or silicide of a transition metal, the gap in r²SCAN can be too wide as well as too narrow."], "caution": "Some of these results are doubtful; see the notes after them.", "values": {"host_band_gap_eV": 1.27, "stable_charges": [2, 1, 0, -1, -2, -3, -4], "transition_levels": [{"charges": "+2/+1", "above_valence_band_eV": 0.39, "below_conduction_band_eV": 0.88}, {"charges": "+1/0", "above_valence_band_eV": 0.53, "below_conduction_band_eV": 0.73}, {"charges": "0/-1", "above_valence_band_eV": 0.74, "below_conduction_band_eV": 0.53}, {"charges": "-1/-2", "above_valence_band_eV": 0.81, "below_conduction_band_eV": 0.46}, {"charges": "-2/-3", "above_valence_band_eV": 1.09, "below_conduction_band_eV": 0.17}, {"charges": "-3/-4", "above_valence_band_eV": 1.22, "below_conduction_band_eV": 0.04}]}, "structure": {"cell": {"a": 6.205, "c": 12.374}, "sites": [["Ta", "8d", 0.2424, 0.25, 0.125], ["Ru", "4a", 0, 0, 0], ["Pt", "4b", 0, 0, 0.5], ["Sn", "8d", 0.7547, 0.25, 0.125]], "relaxed_in": "r²SCAN", "starting_structure": "a calculated one from the Open Quantum Materials Database"}, "ground_state": {"method": "r²SCAN", "program": "our DFT code", "energy_above_hull_meV_per_atom": 0, "magnetic_order": "none"}, "notes_on_the_results": {"notes": ["VASP then ran DD-RSH-CAM on seven of the defect's structures and on the perfect cell, with the atoms held. Those are the states that were stable in r²SCAN or might become so, and the hybrid hasn't tested any other charge. The valence-band top is the perfect cell's highest level, moved by r²SCAN's step from its k-point to the true top, and the gap of 1.3 eV is DD-RSH-CAM's by our DFT code. These values leave out spin–orbit coupling, which narrows the ground state's gap by 0.05 eV. DD-RSH-CAM's share of exact exchange falls from 100% at short range to 5% at long range, which is the inverse of the crystal's electronic permittivity, and is half way between at 0.3 Å. Where a band edge is made of d levels whose shell isn't full, DD-RSH-CAM's gap can be far too wide: by 1 to 3 eV in the monoxides from MnO to NiO (Liu et al., 2020, J. Phys.: Condens. Matter 32, 015502). In our tests it is 0.7 eV too wide in TiO₂, whose shell is empty, and in LiCoO₂, whose cobalt has no moment, it is 6.5 eV where HSE06 gives 4.2.", "As the Fermi level rises through the gap, the defect's charge goes from +2 to +1, then 0, then −1, then −2, then −3, then −4. (+2/+1) lies 0.39 eV above the valence-band top and 0.88 eV below the conduction-band bottom. (+1/0) lies 0.53 eV above the valence-band top and 0.73 eV below the conduction-band bottom. (0/−1) lies 0.74 eV above the valence-band top and 0.53 eV below the conduction-band bottom. (−1/−2) lies 0.81 eV above the valence-band top and 0.46 eV below the conduction-band bottom. (−2/−3) lies 1.09 eV above the valence-band top and 0.17 eV below the conduction-band bottom. (−3/−4) lies 1.22 eV above the valence-band top and 0.04 eV below the conduction-band bottom.", "Counting from the valence-band top, the study from r²SCAN's energies, in HSE06's gap of 1.4 eV, has (+2/+1) at 0.45 eV; (+1/0) at 0.62 eV; (0/−1) at 0.85 eV; (−1/−2) at 0.97 eV; (−2/−3) at 1.23 eV; (−3/−4) at 1.41 eV. That puts (+2/+1) 0.99 eV, (+1/0) 0.83 eV, (0/−1) 0.60 eV, (−1/−2) 0.47 eV, (−2/−3) 0.21 eV and (−3/−4) 0.04 eV below HSE06's conduction-band bottom. Not all of that study's levels are settled.", "At a charge of 0, its 2 nearest Ru (at first 2.67 Å away) move about 0.1 Å inwards, its 2 nearest Pt (at first 2.70 Å away) move about 0.05 Å inwards, and its 6 nearest Ta (at first 3.03 to 3.18 Å away) move by under 0.05 Å on average. At a charge of −1, with one unpaired electron and 47% of the atoms' spin on four Ta, its 2 nearest Ru (at first 2.67 Å away) move about 0.05 Å inwards, its 2 nearest Pt (at first 2.70 Å away) move about 0.05 Å inwards, and its 6 nearest Ta (at first 3.03 to 3.18 Å away) move about 0.05 Å inwards. At a charge of +1, with one unpaired electron, its 2 nearest Ru (at first 2.67 Å away) move about 0.1 Å inwards, its 2 nearest Pt (at first 2.70 Å away) move about 0.05 Å inwards, and its 6 nearest Ta (at first 3.03 to 3.18 Å away) move by under 0.05 Å on average. At a charge of −2, with two unpaired electrons and 69% of the atoms' spin on five Ta, its 2 nearest Ru (at first 2.67 Å away) move by under 0.05 Å on average, its 2 nearest Pt (at first 2.70 Å away) move about 0.05 Å inwards, and its 6 nearest Ta (at first 3.03 to 3.18 Å away) move about 0.05 Å inwards. At a charge of +2, its 2 nearest Ru (at first 2.67 Å away) move about 0.1 Å inwards, its 2 nearest Pt (at first 2.70 Å away) move about 0.1 Å inwards, and its 6 nearest Ta (at first 3.03 to 3.18 Å away) move about 0.05 Å outwards.", "This method has missed carriers that trap themselves on low-spin Co in its oxides, so it may miss one on Pt and Ru here, and a level near a band edge may in truth be deeper. That near the conduction-band bottom, and at so high a charge, (−2/−3) and (−3/−4) may not lie in the gap at all, given the error of the correction for the cell's size.", "In r²SCAN another spin lay about as low at a charge of −1 and −2. The hybrid wasn't run with that spin, so such a charge may be more stable than it seems here.", "The charges +1, 0, −1 and −3 are stable by 0.10 eV at most, which is within this method's error, so they may not all be stable."], "on_the_method": {"known_error": "This sort of defect wasn't checked systematically, but donors' levels deeper than 0.1 eV were 0.4 eV from measured ones on average, and anion vacancies' 0.2 eV."}}, "run_times": {"this_property": ["Our DFT code, r²SCAN DFPT permittivity and Born charges with their ground state (12 atoms, 5×5×5 k-mesh, further k-points of its own for the field's response): 40 s on 16 vCPUs (AMD EPYC).", "Our DFT code, RPA@r²SCAN dielectric matrix at one q-point with its ground state (12 atoms, 4 k-points, 994 empty bands, 150 eV screening cutoff): 61 s on 16 vCPUs (Intel Xeon).", "Our DFT code, DD-RSH-CAM single point (12 atoms, 75 k-points): 2.0 min on 16 vCPUs (Intel Xeon).", "Our DFT code, DD-RSH-CAM's screened stand-in single point with band energies (12 atoms, 75 k-points, bands at 4 k-points): 3.0 min on 16 vCPUs (Intel Xeon).", "Our DFT code, r²SCAN single point (12 atoms, 36 k-points): 12 s on 4 vCPUs (Intel Xeon).", "Our DFT code, HSE06 single point with band energies (12 atoms, 75 k-points, bands at 4 k-points): 81 s on 16 vCPUs (AMD EPYC).", "Our DFT code, r²SCAN single point with band energies (12 atoms, 75 k-points, bands at 4 k-points): 10 s on 4 vCPUs (Intel Xeon).", "Our DFT code, r²SCAN DFPT Γ-point phonons, permittivity and Born charges with their ground state (12 atoms, 5×5×5 k-mesh, further k-points of its own for the field's response): 80 s on 16 vCPUs (AMD EPYC).", "pydefect, finite-size charge corrections, 28 runs: 1 to 3 s each on 4 vCPUs (AMD EPYC), summing to 54 s.", "Its runs, timed or not, include those on the perfect crystal, and the semilocal search for the defect's structures."]}}